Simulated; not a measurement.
{"formula": "DyAu2In", "space_group": "Fm-3m", "property": "Bader charges", "method": {"name": "r²SCAN, with Bader's analysis of the density", "program": "our DFT code", "known_error": "In our tests on ten compounds of lanthanides with 4f in the core, our DFT code's charge on the lanthanide was 0.03 to 0.08 e higher than VASP's, and no other element's differed by more."}, "notes": ["A Bader charge is not an oxidation state: in a salt it's usually smaller, and in an alloy it also counts how the atoms share the space.", "Our own script averages the atoms' charges, and gives any maximum of the density on a bond between two like atoms of a non-metal or metalloid to those atoms.", "Electrons between the atoms, as in an electride, count as an atom's unless the density has a maximum there.", "The values leave out spin–orbit coupling.", "The remaining notes are on the crystal's structure and ground state.", "Dy is calculated as trivalent, with its 4f electrons held in the core, so their moment and levels are left out. Its PAW file is pslibrary's, regenerated with an added f projector that was set by agreement with VASP.", "The ground state's values with spin–orbit coupling are our DFT code's without it, plus the changes that VASP finds in r²SCAN, since our DFT code can't add it with our PAW files that hold 4f electrons in the core."], "values": {"mean_charges_e": {"Dy": 1.69, "Au": -1.06, "In": 0.43}, "mean_basin_volumes_Å3": {"Dy": 15.5, "Au": 24.4, "In": 19.0}}, "structure": {"cell": {"a": 6.932}, "sites": [["Dy", "4a", 0, 0, 0], ["Au", "8c", 0.25, 0.25, 0.25], ["In", "4b", 0.5, 0.5, 0.5]], "relaxed_in": "r²SCAN", "starting_structure": "a measured one from the Crystallography Open Database"}, "ground_state": {"method": "r²SCAN", "program": "our DFT code", "energy_above_hull_meV_per_atom": 0, "magnetic_order_without_4f_moments": "none"}, "run_times": {"this_property": ["Our DFT code, r²SCAN single point with Bader charges (4 atoms, 14×14×14 k-mesh): 11 s on 4 vCPUs (AMD EPYC)."]}}